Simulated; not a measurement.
{"formula": "Na5Ho4Si4O16F", "space_group": "I-4", "property": "electronic permittivity and Born charges", "method": {"name": "HSE06 perturbation theory, with the ions held, on the structure from r²SCAN", "program": "our DFT code", "known_error": "In our tests of HSE06 on 19 crystals without moments, the electronic permittivity was typically 2% from the measured one, and at worst 35% too low, but no tested crystal had 4f in the core."}, "notes": ["The indices and the reflectance, at normal incidence, hold well below the gap and above the vibrations, and the polarisability is by Clausius and Mossotti's relation. A single permittivity is a mean over directions, and the single index and the reflectance follow from the mean electronic permittivity. The principal indices are listed lowest first, and the birefringence is their spread.", "Tensors have x along a and y in the plane of a and b, and a Born tensor is that of the atom at its site's listed position, with a row for each direction of the field. An element's sites are numbered in the structure's order.", "The structure's stability wasn't tested in HSE06.", "The remaining notes are on the crystal's structure and ground state.", "Ho is calculated as trivalent, with its 4f electrons held in the core, so their moment and levels are left out. Its PAW file is pslibrary's, regenerated with an added f projector that was set by agreement with VASP.", "The gap in r²SCAN is usually too narrow, but the 4f levels that are left out, above all Pr's and Tb's, can really lie inside a wide gap, and make the real one narrower still."], "values": {"electronic_permittivity": 2.87, "refractive_index": 1.7, "principal_refractive_indices": [1.692, 1.692, 1.704], "birefringence": 0.012, "reflectance_below_the_gap": 0.067, "electronic_polarisability_Å3_per_formula_unit": 32.6, "electronic_permittivity_tensor": [[2.86, 0, 0], [0, 2.86, 0], [0, 0, 2.9]], "born_charges_e": [{"site": "Na1", "mean": 1.13, "tensor": [[1.12, 0.02, 0], [-0.02, 1.12, 0], [0, 0, 1.13]]}, {"site": "Na2", "mean": 1.14, "tensor": [[1.16, 0.05, -0.01], [0.07, 1.17, 0.01], [-0.01, 0.01, 1.08]]}, {"site": "Ho", "mean": 3.67, "tensor": [[4.0, -0.16, -0.16], [-0.14, 3.43, -0.02], [-0.05, -0.04, 3.58]]}, {"site": "Si", "mean": 2.94, "tensor": [[2.79, 0.43, -0.03], [0.38, 2.67, 0.07], [-0.09, 0.03, 3.36]]}, {"site": "O1", "mean": -2.0, "tensor": [[-2.26, -0.05, -0.52], [-0.07, -1.35, -0.4], [-0.49, -0.39, -2.39]]}, {"site": "O2", "mean": -1.99, "tensor": [[-2.14, -0.14, 0.36], [-0.08, -1.39, 0.41], [0.37, 0.44, -2.43]]}, {"site": "O3", "mean": -1.78, "tensor": [[-1.88, -0.15, -0.02], [-0.14, -2.11, -0.07], [-0.01, -0.1, -1.36]]}, {"site": "O4", "mean": -1.91, "tensor": [[-1.82, 0.24, 0.33], [0.19, -2.02, 0.04], [0.36, 0.01, -1.89]]}, {"site": "F", "mean": -1.4, "tensor": [[-1.64, -0.06, 0], [0.06, -1.64, 0], [0, 0, -0.93]]}]}, "structure": {"cell": {"a": 11.491, "c": 5.382}, "sites": [["Na", "2a", 0, 0, 0], ["Na", "8g", 0.0892, 0.3947, 0.4903], ["Ho", "8g", 0.1153, 0.8182, 0.4757], ["Si", "8g", 0.1041, 0.2469, 0.9886], ["O", "8g", 0.0333, 0.2063, 0.7412], ["O", "8g", 0.0489, 0.1852, 0.2331], ["O", "8g", 0.1102, 0.3878, 0.0169], ["O", "8g", 0.2036, 0.7629, 0.0693], ["F", "2b", 0, 0, 0.5]], "relaxed_in": "r²SCAN", "starting_structure": "a calculated one from the Materials Project"}, "ground_state": {"method": "r²SCAN", "program": "our DFT code", "energy_above_hull_meV_per_atom": 0, "magnetic_order_without_4f_moments": "none"}, "run_times": {"this_property": ["Our DFT code, HSE06 single point (30 atoms, 3×3×3 k-mesh): 96 s on 16 vCPUs (AMD EPYC).", "Our DFT code, HSE06 DFPT permittivity and Born charges with their ground state (30 atoms, 3×3×3 k-mesh): 6.4 min on 32 vCPUs (Intel Xeon).", "Together these used 3.8 vCPU-hours."]}}